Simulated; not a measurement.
{"formula": "Mg3MoN3", "space_group": "Cmcm", "property": "relaxed structure and formation energy", "method": {"name": "r²SCAN", "program": "dft", "known_error": "On compounds other than oxides and halides in our tests, it missed measured formation enthalpies by 0.06 eV per atom and volumes by 1.6% on average. Its competing phases and elements may have used any of our builds. Put on one zero, their energies agreed within 0.13 meV per atom in nine of ten, but about one magnetic run in fifty ended in another state."}, "notes": ["The hull is built from a list of measured and predicted phases of these elements, in the same method. Most of those were relaxed by a learned potential and then loosely by DFT, which in a few left the potential's cell as it was.", "In our tests the cohesive energies of 22 transition metals missed by 0.4 eV per atom on average, and a compound carries its elements' errors in proportion.", "A label such as Mg1 counts that element's sites, in the structure's order.", "The formation energy is relative to hcp Mg, bcc Mo and N₂ molecules.", "r²SCAN can choose the wrong magnetic order, or give one to a crystal that really has none."], "caution": "Some of these results are doubtful; see the notes after them.", "values": {"formation_energy_eV_per_atom": -0.734, "energy_above_hull_meV_per_atom": 217, "cohesive_energy_eV_per_atom": 4.32, "band_gap_eV": 0.11, "gap_is_direct": false, "least_direct_gap_eV": 0.3, "density_g_per_cm3": 4.19, "volume_Å3_per_atom": 11.93, "magnetic_order": "antiferromagnetic", "kind_of_order_is_decided_in_this_method": true, "net_moment_μB_per_formula_unit": 0.0, "dimensions_of_bonding": 3, "is_polar": false, "nearest_neighbours_Å": {"Mo–N": 1.92, "Mg–N": 2.14}, "neighbours": {"Mg1": "5 N (1 at 2.14, 2 at 2.23 and 2 at 2.26 Å) [MgN₅ square pyramid]", "Mg2": "5 N at 2.15 to 2.37 Å [MgN₅ square pyramid]", "Mo": "3 N at 1.92 Å [MoN₃, flat, with angles of 101 and 158°]", "N1": "1 Mo at 1.92 Å and 5 Mg (1 at 2.14, 2 at 2.15 and 2 at 2.23 Å)", "N2": "1 Mo at 1.92 Å and 5 Mg at 2.18 to 2.37 Å"}, "shortest_distances_of_other_pairs_Å": {"Mg–Mo": 2.93, "Mg–Mg": 2.96, "Mo–Mo": 3.66}, "lowest_mixture_of_other_formulas": [{"formula": "Mg3N2", "space_group": "Ia-3", "share_of_atoms": 0.536, "formation_energy_eV_per_atom": -0.922, "structure_is_from": "the Materials Project"}, {"formula": "MgMoN2", "space_group": "P6_3/mmc", "share_of_atoms": 0.429, "formation_energy_eV_per_atom": -1.066, "structure_is_from": "the Materials Project"}, {"formula": "Mo", "share_of_atoms": 0.036}], "energy_above_that_mixture_meV_per_atom": 217}, "structure": {"cell": {"a": 8.281, "b": 9.067, "c": 4.449}, "sites": [["Mg", "4c", 0, 0.1077, 0.25], ["Mg", "8g", 0.24, 0.3799, 0.25], ["Mo", "4c", 0, 0.6603, 0.25], ["N", "4c", 0, 0.8719, 0.25], ["N", "8g", 0.2275, 0.6198, 0.25]], "relaxed_in": "r²SCAN", "before_relaxation": {"source": "a guess, made by putting other elements into a known structure and scaling its cell", "space_group": "Cmcm", "cell": {"a": 7.8, "b": 9.434, "c": 4.616}, "sites": [["Mg", "4c", 0, 0.1079, 0.25], ["Mg", "8g", 0.2157, 0.3826, 0.25], ["Mo", "4c", 0, 0.6945, 0.25], ["N", "4c", 0, 0.8757, 0.25], ["N", "8g", 0.1918, 0.6286, 0.25]]}}, "notes_on_the_results": {"notes": ["DFT reaches this structure both by itself and after a learned potential has taken the relaxation's first steps. No distortion of lower symmetry was looked for, except any that an order of spins or orbitals brings, so the crystal may be unstable against one.", "Through its 5 N, Mg1 shares edges with 8 Mg, and corners with 4 Mg (Mg–N–Mg 86 to 171°) and 5 Mo. Through its 5 N, Mg2 shares edges with 7 Mg and 1 Mo, and corners with 6 Mg (Mg–N–Mg 86 to 176°) and 3 Mo. Through its 3 N, Mo shares edges with 2 Mg, and corners with 11 Mg.", "Another structure of this formula, one built by analogy with a form of Ca₃MoN₃, in space group P6_3/mmc, lies 8 meV per atom above the crystal.", "The band gap is indirect, from the zone-boundary point k = (0.5, 0.5, 0.5) to the zone-boundary point k = (0, 0, 0.5). The least direct gap lies at a point near k = (0, 0.33, 0.5). Here k is in the reciprocal axes of the conventional cell.", "Calculated moments can open a gap as narrow as this crystal's in one that is really a metal, as r²SCAN's do in TaSe₂, though a real gap may also be wider."]}, "run_times": {"relaxation_and_ground_state": ["The learned potential PET-MAD, first guess at the structure, which DFT may not use (14 atoms): 14 s on 4 vCPUs (AMD EPYC).", "r²SCAN single point, 20 runs (14 atoms): from 6 s (200 k-points, light settings) to 30 s (200 k-points, spin-polarised, light settings) on 4 vCPUs (AMD EPYC), summing to 5.3 min.", "r²SCAN single point, 32 runs: from 7 s (14 atoms, 512 k-points) to 29 s (28 atoms, 112 k-points, spin-polarised, light settings) on 16 vCPUs, summing to 7.0 min.", "r²SCAN relaxation, 5 runs: from 11 s (14 atoms, 216 k-points, 8 steps) to 31 s (14 atoms, 216 k-points, spin-polarised, 9 steps) on 16 vCPUs, summing to 1.8 min.", "r²SCAN single point with band energies, 3 runs (14 atoms, 216 k-points, spin-polarised): from 13 s (bands at 11 k-points) to 25 s (bands at 151 k-points) on 16 vCPUs, summing to 56 s.", "Together these used 3.0 vCPU-hours."]}}